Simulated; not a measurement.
{"formula": "NiIrGa", "space_group": "C2/m", "property": "relaxed structure and formation energy", "method": {"name": "r²SCAN", "program": "our DFT code", "known_error": "On magnetic metals in our tests, it missed measured formation enthalpies by 0.08 eV per atom and volumes by 2% on average. Its competing phases and elements may have used any of our builds. Put on one zero, their energies agreed within 0.13 meV per atom in nine of ten, but about one magnetic run in fifty ended in another state."}, "notes": ["A learned potential took the relaxation's first steps, and DFT finished it. No distortion of lower symmetry was looked for, except any that an order of spins or orbitals brings, so the crystal may be unstable against one.", "The values with spin–orbit coupling rest on a further run, with no atom moved and the spins started along c. All the others leave it out. In our tests on six compounds, our DFT code and VASP differed by 0.01 eV per atom on average in the coupling's effect on the formation energy.", "The hull is built from a list of measured and predicted phases of these elements, in the same method. Most of those were relaxed by a learned potential and then loosely by DFT, which in a few left the potential's cell as it was.", "In our tests the cohesive energies of 22 transition metals missed by 0.4 eV per atom on average, and a compound carries its elements' errors in proportion.", "The states at the Fermi level are averaged over about 0.1 eV.", "A label such as Ni1 counts that element's sites, in the structure's order.", "The formation energy is relative to ferromagnetic fcc Ni, fcc Ir and α-Ga.", "Our list of phases has no other structure of this formula, so none was compared.", "r²SCAN can give a metal moments that are too large, or that the real one lacks, and can choose the wrong order."], "values": {"formation_energy_eV_per_atom": -0.307, "energy_above_hull_meV_per_atom": 17, "cohesive_energy_eV_per_atom": 5.18, "band_gap_eV": 0.0, "states_at_fermi_level_per_eV_per_atom": 0.45, "unenhanced_sommerfeld_coefficient_mJ_per_K2_per_mol_of_atoms": 1.06, "density_g_per_cm3": 13.77, "volume_Å3_per_atom": 12.89, "magnetic_order": "ferromagnetic", "kind_of_order_is_decided_in_this_method": true, "net_moment_μB_per_formula_unit": 0.59, "formation_energy_with_spin_orbit_eV_per_atom": -0.297, "band_gap_with_spin_orbit_eV": 0.0, "states_at_fermi_level_with_spin_orbit_per_eV_per_atom": 0.48, "dimensions_of_bonding": 3, "is_polar": false, "nearest_neighbours_Å": {"Ir–Ga": 2.54, "Ni–Ga": 2.57, "Ni–Ni": 2.58}, "neighbours": {"Ni1": "2 Ni at 2.58 Å, 6 Ir (2 at 2.60 and 4 at 2.62 Å) and 4 Ga at 2.70 Å [cuboctahedron]", "Ni2": "6 Ga (4 at 2.57 and 2 at 2.67 Å), 2 Ni at 2.58 Å and 4 Ir at 2.72 Å [cuboctahedron]", "Ir": "5 Ga at 2.54 to 2.60 Å, 5 Ni (1 at 2.60, 2 at 2.62 and 2 at 2.72 Å) and 2 Ir at 2.80 Å [cuboctahedron]", "Ga": "5 Ir at 2.54 to 2.60 Å, 5 Ni (2 at 2.57, 1 at 2.67 and 2 at 2.70 Å) and 2 Ga at 2.85 Å [cuboctahedron]"}, "lowest_mixture_of_other_formulas": [{"formula": "NiIr6Ga5", "space_group": "Immm", "share_of_atoms": 0.571, "formation_energy_eV_per_atom": -0.382, "structure_is_from": "Alexandria"}, {"formula": "Ni3Ga", "space_group": "Pm-3m", "share_of_atoms": 0.381, "formation_energy_eV_per_atom": -0.278, "structure_is_from": "the Materials Project"}, {"formula": "Ir", "share_of_atoms": 0.048}], "energy_above_that_mixture_meV_per_atom": 17}, "structure": {"cell": {"a": 7.896, "b": 3.875, "c": 5.157, "beta": 101.46}, "sites": [["Ni", "2a", 0, 0, 0], ["Ni", "2c", 0, 0, 0.5], ["Ir", "4i", 0.3314, 0, 0.1779], ["Ga", "4i", 0.3413, 0, 0.6764]], "relaxed_in": "r²SCAN", "before_relaxation": {"source": "a calculated one from the Alexandria database", "space_group": "C2/m", "cell": {"a": 8.013, "b": 3.887, "c": 5.225, "beta": 101.73}, "sites": [["Ni", "2a", 0, 0, 0], ["Ni", "2c", 0, 0, 0.5], ["Ir", "4i", 0.3298, 0, 0.1789], ["Ga", "4i", 0.3438, 0, 0.6782]]}}, "notes_on_the_results": {"notes": ["The relaxed crystal is itself among the listed phases, one from Alexandria."]}, "run_times": {"relaxation_and_ground_state": ["The learned potential PET-OMat, first guess at the structure, which DFT may not use (6 atoms): 10 s on 4 vCPUs (Intel Xeon).", "Our DFT code, r²SCAN single point, 8 runs (6 atoms): from 8 s (480 k-points, light settings) to 26 s (576 k-points, spin-polarised, light settings) on 4 vCPUs (AMD EPYC), summing to 2.2 min.", "Our DFT code, r²SCAN single point, 11 runs (spin-polarised): from 10 s (12 atoms, 240 k-points, light settings) to 36 s (12 atoms, 735 k-points) on 16 vCPUs (AMD EPYC), summing to 3.2 min.", "Our DFT code, r²SCAN relaxation, 2 runs (spin-polarised, 5 steps): 14 s (6 atoms, 480 k-points) and 55 s (12 atoms, 735 k-points) on 16 vCPUs (AMD EPYC).", "Our DFT code, r²SCAN single point with band energies (6 atoms, 1,470 k-points, bands at 828 k-points, spin-polarised): 27 s on 16 vCPUs (AMD EPYC).", "Our DFT code, r²SCAN single point with density of states (6 atoms, 240 k-points, 1,920-point k-mesh for the density of states, spin-polarised): 13 s on 16 vCPUs (AMD EPYC).", "Our DFT code, r²SCAN+SOC single point with density of states (6 atoms, 240 k-points, 1,920-point k-mesh for the density of states): 37 s on 16 vCPUs (AMD EPYC).", "Together these used 1.7 vCPU-hours."]}}